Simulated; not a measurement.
{"step": "Hf(MeCp)2* + H* → Hf(MeCp)* + MeCpH*", "abbreviations": {"MeCpH": "1-methylcyclopentadiene, C6H8", "MeCp": "methylcyclopentadienyl, C6H7"}, "face": "HfSi(210)", "about": "Part of a network of reactions for the thermal atomic layer deposition of HfSi on itself. The slab was cut from the crystal at rev-vdW-DF2's lattice (a = 6.878, b = 3.778, c = 5.234 Å), and is 6.0 Å thick, with its lowest 42% of atoms held and Si outermost. In rev-vdW-DF2 it had the lowest surface energy of 39 endings of 9 low-index faces that aren't polar, each in its smallest cell, at chemical potentials midway between those of the film's equilibria with its two neighbouring solids. In rev-vdW-DF2's tests of this slab with Cl, CO and an adatom, a finer k-mesh than the energies' moved an energy of adsorption by up to 0.004 eV (0.2%), a wider cell (where the site was the same) by 0.009 eV (0.5%), and more held layers by 0.07 eV (4.1%), where the percentages are of those energies' mean size.", "method": "Plane-wave PAW DFT in our DFT code. rev-vdW-DF2 made the structures and vibrations, from starts that learned potentials proposed, and r²SCAN+rVV10, optB88-vdW and RPBE are single points on those structures. optB88-vdW is close kin to rev-vdW-DF2, so their agreement shows little, and RPBE has no dispersion, so it binds large fragments too weakly. A star marks what is adsorbed. Each fragment is alone in its cell on a clean face, where a film that grows is crowded and rough. Energies are electronic, with no zero-point energy unless they say so. The slab is Hf48Si48, with its lowest 40 atoms held, in a cell of 2.14 nm² by 25 Å, with a dipole correction. Its k-mesh is 2×2 shifted for structures and 2×2 shifted for energies, which are extrapolated from a Gaussian smearing of 0.2 eV. Each energy had a search for lower electronic states. rev-vdW-DF2's also tested for a magnet, and the other methods have spin only where it found one. Wavenumbers are with the slab held still, so by the reduced mass the stretch of a bond to one of its atoms is too low, by up to about half where that atom is much the lighter. Reactants and products are each at their lowest found, and apart, from runs that aren't among those timed here. Atoms count as bonded within 1.22 times the sum of their covalent radii plus 0.1 Å, and hollows of different stacking aren't told apart.", "search": "The learned potential PET-MAD began 64 scans, and refined the lowest. Another learned potential climbed from 32 copies of the lowest tops. DFT tried 1 of the lowest paths, and a lower one may exist. Moves between sites and conformers are taken to be faster than the step. One calculator jumped between all these structures, which is the likely cause of any warning on its trajectory's energy.", "known_errors": ["Against 15 barriers of small molecules on Ru, Rh, Ir and NiAl, derived from measurements (three are those of functionals that match molecular beams, one of them RPBE), the mean absolute error was 0.41 eV (46% of the mean size) in rev-vdW-DF2, 0.50 (55%) in r²SCAN+rVV10, 0.35 (39%) in optB88-vdW and 0.16 (18%) in RPBE. On average rev-vdW-DF2 put the 7 from the gas 0.56 eV (77%) too low, the 5 splittings on the surface 0.29 eV (31%) too low and the 3 recombinations 0.28 eV (22%) too high. In rev-vdW-DF2, 29 differences between them of over 0.2 eV (0.87 on average) were 58% off, and 86% had the right sign. So rev-vdW-DF2 missed our pass mark (0.2 eV and 25%, with differences under 50% off and 85% right in sign). RPBE met it. Trends between faces are barely tested. No measured case had a halogen, a precursor or a large ligand, or was on Mo or a silicide.", "In all 26 whole reactions that were checked against tabulated enthalpies (of metal halides, carbonyls and RuO₄), all four methods put the way from the gaseous precursor to the film too far uphill, by a mean 1.6 to 1.9 eV a molecule (47% to 57% of the mean size). Their spread doesn't show this error, and how it's shared among the steps is unknown.", "A random 162 steps were searched again on PET-MAD alone, about three times as hard and from another seed. In rev-vdW-DF2 its top was over 0.1 eV lower (about 14% of a typical barrier) in 24, and that much higher in 11. Only 10 of the lower ones were converged saddles that lead to the products, and those were at most 0.5 eV lower.", "As a test of the program alone, VASP made r²SCAN+rVV10 single points on the same structures for 1099 steps of smaller fragments without spin. Its barriers differed from our DFT code's by a mean 0.004 eV (0.6% of their mean size), and by at most 0.03."], "outcome": "On the lowest proposed path DFT couldn't converge this step's saddle, so the barrier is only an estimate, which may be too high or too low. The top is no stationary point: DFT relaxed it with its reacting coordinates held where PET-MAD's path was highest, and with springs on any other bond within the adsorbate that was about to part. ", "reaction_energy_eV": {"rev-vdW-DF2": 0.48, "r²SCAN+rVV10": 0.6, "optB88-vdW": 0.49, "RPBE": 0.16, "range": "0.44 eV, 102% of their mean size (0.12 eV without RPBE)", "signs": "agree"}, "in_rev-vdW-DF2": {"apart": {"Hf(MeCp)2*": "Hf to 3 Hf and 2 Si; C to 1 Hf (×3); H to 1 Hf (×2)", "H*": "H to 2 Hf", "Hf(MeCp)*": "Hf to 4 Hf and 2 Si", "MeCpH*": "C to 1 Hf (×2); C to 2 Hf; C to 1 Si"}, "at_the_top": {"bonds_to_the_slab_Å": {"Hf1–Si(s)": [2.54, 2.75], "Hf1–Hf(s)": [3.12, 3.2, 3.32, 3.65], "C6–Hf(s)": [2.52], "C7–Hf(s)": [2.45], "C9–Hf(s)": [2.48], "C11–Hf(s)": [2.52], "C13–Hf(s)": [2.54], "H28–Hf(s)": [1.93, 2.02]}, "own_bonds_Å": {"C2–C6": 1.5, "C6–C7": 1.44, "C7–C9": 1.43, "C9–C11": 1.42, "C6–C13": 1.42, "C11–C13": 1.42, "Hf1–C19": 2.49, "C15–C19": 1.5, "Hf1–C20": 2.51, "C19–C20": 1.43, "Hf1–C22": 2.52, "C20–C22": 1.42, "Hf1–C24": 2.47, "C22–C24": 1.43, "Hf1–C26": 2.47, "C19–C26": 1.42, "C24–C26": 1.43}, "bader_charge_e": -0.4, "bader_charges_e": {"Hf1": 1.15, "C2": 0.04, "C6": -0.13, "C7": -0.14, "C9": -0.17, "C11": -0.15, "C13": -0.14, "C15": 0.04, "C19": -0.13, "C20": -0.18, "C22": -0.15, "C24": -0.24, "C26": -0.16}, "work_function_eV": {"clean": 4.4, "with_it": 3.83}, "d_band_centre_of_the_bonded_atoms_when_clean_eV": 1.41, "largest_move_of_a_slab_atom_Å": 0.72}}, "notes": ["Whatever has over nine atoms other than H is in a wider cell than the rest. Each energy is taken against its own cell's clean slab."], "notes_on_the_results": {"doubts": ["The minimum just before the top, with the reactants side by side, lies 0.41 eV below them apart, so the barrier from there is that much higher."]}, "run_times": ["a search for a fragment's poses with the learned potential PET-MAD (123 atoms): 1,433 s on 16 vCPUs (AMD EPYC).", "a search for a step's saddles with the learned potential PET-MAD (124 atoms): 4,440 s on 16 vCPUs (Intel Xeon).", "rev-vdW-DF2 search for a saddle and its ends in our DFT code, with the learned potential PET-MAD choosing the steps, 2 runs (124 atoms): 1,408 to 29,200 s each on 16 vCPUs (AMD EPYC, Intel Xeon).", "rev-vdW-DF2 relaxation of a slab in our DFT code (96 atoms): 89 s on 16 vCPUs (AMD EPYC).", "rev-vdW-DF2 single point on a slab in our DFT code, with a search for lower electronic states, 3 runs (96 to 124 atoms): 130 to 595 s each on 16 vCPUs (AMD EPYC, Intel Xeon).", "r²SCAN+rVV10 single point on a slab in our DFT code, with a search for lower electronic states, 2 runs (96 to 124 atoms): 327 to 571 s each on 16 vCPUs (Intel Xeon).", "optB88-vdW single point on a slab in our DFT code, with a search for lower electronic states, 2 runs (96 to 124 atoms): 138 to 164 s each on 16 vCPUs (Intel Xeon).", "RPBE single point on a slab in our DFT code, with a search for lower electronic states, 2 runs (96 to 124 atoms): 66 to 79 s each on 16 vCPUs (AMD EPYC).", "searches for saddles and their ends with a learned potential, and not DFT (124 atoms): 30 s on one shared H100.", "rev-vdW-DF2 force constants of an adsorbate by finite differences in our DFT code, 5 runs (124 atoms): 1,252 to 4,803 s each on 16 vCPUs (AMD EPYC, Intel Xeon)."]}